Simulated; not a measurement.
{"film": "amorphous InGaZnO₄", "defect": "one added H", "series": "Added H atoms in amorphous InGaZnO₄, from site to site", "method": "Plane-wave PAW DFT in our DFT code, at the one k-point (¼, ¼, ¼) and at the film's own fixed lattice. r²SCAN found the structures, with the middle of a smooth cutoff at 330 eV in the searches and then at 540 eV. HSE06, DD-PBE0 and HISS are single points at those structures, at 510 eV. DD-PBE0 has 1/ε∞ = 0.276 of exact exchange, by the film's calculated ε∞, and HISS is a double range-separated hybrid. An even number of electrons was relaxed without spin, and then tested for a lower magnetic state in r²SCAN, but in the hybrids only at saddles with a narrow gap. \"HSE06, relaxed\" is no single point, but has each structure converged again in HSE06. At each charge DFT relaxed starting structures about the site, and for a full shell that stayed there a learned potential proposed more. The lowest form at the site was taken, which needn't be the lowest in the cell. Where hops were searched, it then settled, step by step, into any lower minimum that it reaches with its electrons kept, either over less than 0.2 eV or, if that minimum is no hop away, by a way no higher than its lowest hop. Values are for the settled form unless they say otherwise. H was searched throughout one sphere, of radius 3.5 Å about an O, so its forms lie at different places. At +1 it's a hydroxyl. At −1 it was searched as H⁻ on metal, and separately as a hydroxyl beside two electrons that metals trap within 4.2 Å of the H, and a level takes the lower of those in each method unless it says otherwise. That second search mostly began by drawing two metals together as the O between them made way. It had no learned potential, hops or settling, so how fast its form arises is unknown, and charge 0 wasn't started from it. A hop moves an O or H by over 1.5 Å to another site, or changes what an H is bonded to. It keeps any trapped electrons at every minimum and saddle on its way, and in r²SCAN has a barrier back of at least 0.15 eV. Its barrier is r²SCAN's highest saddle over the start, with no zero-point energy or correction for images. Where it has several, those within 0.1 eV of that one were tested too, and some lower ones, as where its prefactor is large. Its rate adds the waiting time over any of them that lengthens the wait by a quarter or more in some method. An untested one may still be the slowest. A rate is along that one way, and counts no time in any minimum but the start. A hop's end may fall further. A single hop may be undone, so these aren't the activation energies of diffusion. Climbing-image nudged elastic bands (NEBs) ran towards the likeliest neighbouring minima. A saddle was sought at each hump, and any that converged was relaxed down both sides, until saddles, or NEBs with no hump, joined the two ends, or a few rounds had run. The lowest hops found are given, with each sort of end in turn. Rates are from harmonic transition-state theory with quantum modes and no thermal expansion, times Skodje and Truhlar's tunnelling factor for a parabolic barrier. A prefactor is one saddle's rate divided by exp(−barrier/kT), so it includes the zero-point energy, which the barrier leaves out. Every method's rate has r²SCAN's prefactor, in which any other mode within 15 cm⁻¹ of zero counts as 15. The modes are the whole cell's, at the lower cutoff. Structures and charges are r²SCAN's. In, Ga and Zn count as bonded to O within 2.65, 2.35 and 2.5 Å, and to H within 2.45, 2.2 and 2.25. A bond to O is broken or made if it passes that by 0.15 Å on both sides. Coordinates are in Å from the O, the vacant site, the H or the middle of two H.", "film's_making": "The film is modelled by 8 cubic, periodic and stoichiometric cells of 168 atoms, with no surface and no hydrogen of their own. A learned potential cooled each from a melt, at 10 K/ps from 1,900 to 700 K, at no pressure. r²SCAN relaxed the cells to zero pressure, though a cube keeps a shear stress of about 1 GPa, and aged them: it put a vacancy (neutral, and +2) or a proton at each O, or a hydride beside each metal atom, relaxed, undid that and relaxed again, and kept any form that was over 0.04 eV lower with no O–O or metal–metal bond. A wider search can still find lower ones. A sputtered or ALD film isn't made so, and its structure may differ.", "known_errors": "At 34 sites r²SCAN's search was repeated with twice the effort and another seed. Of their 50 lowest barriers, 37 stayed within 0.05 eV. The rest moved by a median of 24%, and three several-fold, mostly as the defect began in another form. At the full cutoff and with opposite finite differences, 12 hops' r²SCAN prefactors moved by 0.08 of a decade (root mean square; 20%), but the harmonic approximation itself wasn't tested. Converged again in cells eight times as large, in r²SCAN at the lower cutoff, 61 barriers moved by 0.10 eV (root mean square; 12% of their mean), and most where the defect rearranges the film widely. Nine more had saddles whose filled level lay over r²SCAN's conduction edge or within 0.3 eV of it, and at least four of those ionised. Even with their electrons kept at the defect, the nine fell by 25% on average (17% in HSE06 at those structures), and two by over 75%. At the same structures, 31 r²SCAN barriers differed in VASP by 0.05 eV (root mean square; 6%). Against the RPA at the same structures, 36 barriers of defects with H were on average 12% lower in r²SCAN, and 7 to 8% in HSE06 and DD-PBE0, while HISS's scattered by 12%. For 24 of bare vacancies, the root mean square difference was 5% in HSE06 and DD-PBE0, 10% in r²SCAN and 14% in HISS. ", "lab_check": "We found no measurement of single hops in a film, or of H⁻'s, so only H⁺'s long-range diffusion was tested. For H⁺ in crystalline In₂O₃, HSE06's diffusivity at 450 °C was 6 times the measured one, within our bar of 30 times, but its activation energy was 44% (0.21 eV) too high, which misses our bar of 25%. In amorphous InGaZnO₄, HSE06's diffusivity (a geometric mean of eight cells) was off from four measured ones by a factor of 12 (from the logarithms' root mean square), within the bar of 30, being about 12 times too low at 100 °C and 19 times too high at 400. Its activation energy was 54% (0.44 eV) over the slope through those four, which misses the bar of 25%, and the other methods' were 46 to 68% over. The search was widened after the first comparison, in which HSE06 had a factor of 14 and 61%. The four are from one study, by way of a later paper's figure, of films rich in H whose ratio we took to be 1:1:1, and don't lie on one line: deuterium's slope up to 200 °C is 0.89 eV, and H's from 300 °C is 1.29. In crystalline ZnO, where we set no bar as measured slopes disagree, HSE06's diffusivity at 300 °C was about 85 times two measured ones, which traps may lower. Models of films' anneals and transistors' drift that were built on like calculations have missed their tests against measurements.", "cell": {"atoms": "In24 Ga24 Zn24 O96", "side_Å": 12.92, "film's_density_g/cm³": 5.84}, "site": "cell 3, site 72, an O that was chosen at random, apart from its cell's others", "charges": [{"charge": "+1", "start": {"hydrogen_is": "a hydroxyl", "hydrogen": [{"nearest_O_Å": 0.973, "next_O_Å": 2.33, "between_those_O_Å": 3.22, "nearest_O's_metals": "Ga at 1.88 Å (4 O), Zn at 2.09 Å (5 O), Zn at 2.25 Å (5 O)", "Bader_charge_e": 0.6}]}, "search": "32 relaxations at neighbouring places, 54 NEBs and 50 saddles", "hops": [{"hop": "the proton moves to another O", "saddles_on_the_way": 4, "at_the_highest": "H turns on its O", "H_moves_Å": [3.64], "film's_change": {"furthest_move": "Zn by 0.54 Å", "move_over_0.5_Å": "1 Zn", "bonds_broken": "1 Zn–O"}, "saddle": {"its_unstable_mode_moves_most": "H", "hydrogen": [{"nearest_O_Å": 0.965, "next_O_Å": 2.29, "between_those_O_Å": 2.94, "nearest_O's_metals": "Zn at 1.98 Å (4 O), In at 2.20 Å (6 O)", "Bader_charge_e": 0.52}], "atoms_within_3.5_Å_of_the_moving_H_xyz": "H 0.00 0.00 0.00; O -0.85 -0.32 -0.32; Zn 0.92 1.56 0.96; O 1.38 1.38 -1.19; Zn -2.04 1.19 0.12; O 0.60 0.06 2.32; In 0.11 -2.14 -1.10; O -0.59 2.73 0.32; O 0.18 -2.69 0.93; Zn 0.49 0.71 -2.79; Zn -1.81 -2.27 1.32; O -0.05 -1.16 -3.03; O 2.09 -1.95 -1.63; O -2.73 0.84 1.96; O 2.78 1.69 1.28", "imaginary_wavenumber_cm⁻¹": 581}, "end": {"hydrogen_is": "a hydroxyl", "hydrogen": [{"nearest_O_Å": 1.017, "next_O_Å": 1.56, "between_those_O_Å": 2.57, "nearest_O's_metals": "Zn at 1.99 Å (4 O), In at 2.15 Å (5 O), Zn at 2.16 Å (4 O)", "Bader_charge_e": 0.6}]}, "end_over_the_start_eV": {"r²SCAN": 0.29, "HSE06": 0.28, "DD-PBE0": 0.29, "HISS": 0.32, "HSE06, relaxed": 0.28}, "barrier_eV": {"r²SCAN": 0.79, "HSE06": 0.82, "DD-PBE0": 0.84, "HISS": 0.91, "HSE06, relaxed": 0.82}, "barrier's_range_across_methods": {"eV": 0.12, "percent_of_their_mean": 14}, "zero-point_change_eV": -0.04, "rates": {"100 °C": {"prefactor_THz": 36.0, "log10_of_the_rate_per_second": {"r²SCAN": 2.8, "HSE06": 2.4, "DD-PBE0": 2.2, "HISS": 1.2, "HSE06, relaxed": 2.4}, "range_in_decades": 1.6, "H's_rate_over_D's": 1.6}, "250 °C": {"prefactor_THz": 30.0, "log10_of_the_rate_per_second": {"r²SCAN": 5.8, "HSE06": 5.6, "DD-PBE0": 5.4, "HISS": 4.7, "HSE06, relaxed": 5.6}, "range_in_decades": 1.2, "H's_rate_over_D's": 1.5}, "400 °C": {"prefactor_THz": 28.0, "log10_of_the_rate_per_second": {"r²SCAN": 7.5, "HSE06": 7.3, "DD-PBE0": 7.2, "HISS": 6.6, "HSE06, relaxed": 7.3}, "range_in_decades": 0.9, "H's_rate_over_D's": 1.4}}}, {"hop": "the proton moves to another O", "saddles_on_the_way": 1, "at_the_highest": "H turns on its O", "H_moves_Å": [2.94], "film's_change": {"furthest_move": "O by 0.51 Å", "move_over_0.5_Å": "1 O", "bonds_broken": "1 Ga–O and 1 Zn–O"}, "saddle": {"its_unstable_mode_moves_most": "H", "hydrogen": [{"nearest_O_Å": 0.961, "next_O_Å": 2.21, "between_those_O_Å": 2.89, "nearest_O's_metals": "Ga at 1.86 Å (4 O), Zn at 1.99 Å (5 O)", "Bader_charge_e": 0.53}], "atoms_within_3.5_Å_of_the_moving_H_xyz": "H 0.00 0.00 0.00; O -0.36 -0.29 0.84; Zn 0.59 0.33 -1.82; O -0.24 1.97 -0.95; Ga 0.38 1.01 1.96; Zn -2.10 -0.87 0.08; O -1.20 -0.44 -1.96; O 1.56 -1.35 -1.30; Zn 2.79 -0.36 0.26; O 2.10 1.32 1.41; O -0.65 2.52 1.99; In -2.05 1.49 -2.09; Ga -0.32 3.35 0.31; Ga 0.77 -3.07 -1.36; O -2.15 -2.01 1.83; O -3.35 0.92 -0.40", "imaginary_wavenumber_cm⁻¹": 598}, "end": {"hydrogen_is": "a hydroxyl", "hydrogen": [{"nearest_O_Å": 1.002, "next_O_Å": 1.57, "between_those_O_Å": 2.56, "nearest_O's_metals": "Ga at 1.90 Å (4 O), In at 2.24 Å (6 O)", "Bader_charge_e": 0.6}]}, "end_over_the_start_eV": {"r²SCAN": 0.12, "HSE06": 0.06, "DD-PBE0": 0.06, "HISS": 0.0, "HSE06, relaxed": 0.06}, "barrier_eV": {"r²SCAN": 0.8, "HSE06": 0.83, "DD-PBE0": 0.84, "HISS": 0.86, "HSE06, relaxed": 0.83}, "barrier's_range_across_methods": {"eV": 0.05, "percent_of_their_mean": 6}, "zero-point_change_eV": -0.02, "rates": {"100 °C": {"prefactor_THz": 24.0, "log10_of_the_rate_per_second": {"r²SCAN": 2.5, "HSE06": 2.2, "DD-PBE0": 2.1, "HISS": 1.8, "HSE06, relaxed": 2.1}, "range_in_decades": 0.7, "H's_rate_over_D's": 1.6}, "250 °C": {"prefactor_THz": 21.0, "log10_of_the_rate_per_second": {"r²SCAN": 5.6, "HSE06": 5.3, "DD-PBE0": 5.3, "HISS": 5.1, "HSE06, relaxed": 5.3}, "range_in_decades": 0.5, "H's_rate_over_D's": 1.5}, "400 °C": {"prefactor_THz": 20.0, "log10_of_the_rate_per_second": {"r²SCAN": 7.3, "HSE06": 7.1, "DD-PBE0": 7.0, "HISS": 6.9, "HSE06, relaxed": 7.1}, "range_in_decades": 0.4, "H's_rate_over_D's": 1.4}}}, {"hop": "the proton moves to another O", "saddles_on_the_way": 2, "H_moves_Å": [3.78], "film's_change": {"furthest_move": "Zn by 0.50 Å", "bonds_broken": "2 Zn–O", "bonds_made": "1 Zn–O"}, "saddle": {"its_unstable_mode_moves_most": "H", "hydrogen": [{"nearest_O_Å": 1.214, "next_O_Å": 1.23, "between_those_O_Å": 2.41, "nearest_O's_metals": "Ga at 1.84 Å (4 O), Zn at 1.93 Å (4 O)", "Bader_charge_e": 0.62}], "atoms_within_3.5_Å_of_the_moving_H_xyz": "H 0.00 0.00 0.00; O 0.81 -0.63 0.65; O -0.91 0.26 -0.79; Zn 0.20 -2.11 -0.41; Ga -2.13 1.43 -0.17; O 2.02 1.04 -1.34; In 0.26 0.53 -2.59; Ga 2.35 0.02 1.42; O -1.38 2.18 1.33; O 0.99 -1.47 -2.31; O 1.64 1.73 1.70; Ga 1.86 2.41 -0.07; In -0.23 1.15 2.82; O -1.49 -0.52 2.97; Zn 2.77 -0.72 -1.91; O 0.08 -3.19 1.35", "imaginary_wavenumber_cm⁻¹": 869}, "end": {"hydrogen_is": "a hydroxyl", "hydrogen": [{"nearest_O_Å": 0.973, "next_O_Å": 2.46, "between_those_O_Å": 3.41, "nearest_O's_metals": "Ga at 1.87 Å (4 O), In at 2.36 Å (6 O)", "Bader_charge_e": 0.57}]}, "end_over_the_start_eV": {"r²SCAN": 0.34, "HSE06": 0.33, "DD-PBE0": 0.34, "HISS": 0.35, "HSE06, relaxed": 0.33}, "barrier_eV": {"r²SCAN": 0.94, "HSE06": 0.99, "DD-PBE0": 1.02, "HISS": 1.12, "HSE06, relaxed": 0.99}, "barrier's_range_across_methods": {"eV": 0.18, "percent_of_their_mean": 18}, "zero-point_change_eV": -0.15, "other_saddles_that_slow_it": [{"over_r²SCAN's_highest_eV": {"r²SCAN": -0.14, "HSE06": -0.16, "DD-PBE0": -0.19, "HISS": -0.27}, "imaginary_wavenumber_cm⁻¹": 598, "zero-point_change_eV": -0.02, "prefactor_THz": {"100 °C": 24.0, "250 °C": 21.0, "400 °C": 20.0}}], "rates": {"100 °C": {"prefactor_THz": 1200.0, "log10_of_the_rate_per_second": {"r²SCAN": 2.1, "HSE06": 1.6, "DD-PBE0": 1.2, "HISS": -0.1, "HSE06, relaxed": 1.5}, "range_in_decades": 2.2, "H's_rate_over_D's": 2.9}, "250 °C": {"prefactor_THz": 400.0, "log10_of_the_rate_per_second": {"r²SCAN": 5.2, "HSE06": 4.9, "DD-PBE0": 4.6, "HISS": 3.8, "HSE06, relaxed": 4.9}, "range_in_decades": 1.5, "H's_rate_over_D's": 2.2}, "400 °C": {"prefactor_THz": 220.0, "log10_of_the_rate_per_second": {"r²SCAN": 7.0, "HSE06": 6.7, "DD-PBE0": 6.5, "HISS": 5.9, "HSE06, relaxed": 6.7}, "range_in_decades": 1.1, "H's_rate_over_D's": 1.8}}, "notes": ["Its rates, and H's over D's (in r²SCAN), count the other saddle given too, while the barrier and the prefactor beside them are those of r²SCAN's highest alone. A height over it is from single points at both saddles, as the search left them, with spin tested only at a narrow gap. Relaxed HSE06 takes HSE06's."]}]}, {"charge": "−1", "start": {"hydrogen_is": "H on metal", "hydrogen": [{"nearest_O_Å": 2.526, "its_metals": "Ga at 1.61 Å (3 O), Zn at 1.75 Å (3 O)", "Bader_charge_e": -0.4}]}, "search": "41 relaxations at neighbouring places, 21 NEBs and 28 saddles", "hops": [{"hop": "H moves among the metals", "saddles_on_the_way": 1, "H_moves_Å": [1.99], "film's_change": {"furthest_move": "O by 1.81 Å", "move_over_0.5_Å": "6 O, 1 Ga and 3 Zn", "bonds_broken": "1 In–O and 5 Zn–O", "bonds_made": "1 In–O, 5 Ga–O and 3 Zn–O"}, "saddle": {"its_unstable_mode_moves_most": "O", "hydrogen": [{"nearest_O_Å": 2.236, "its_metals": "Zn at 1.58 Å (3 O), Ga at 1.96 Å (4 O), In at 2.13 Å (5 O)", "Bader_charge_e": -0.45}], "moving_O's_metals": "In at 2.04 Å (5 O), In at 2.07 Å (5 O)", "atoms_within_3.5_Å_of_the_moving_O_xyz": "O 0.00 0.00 0.00; In -1.46 -1.31 0.54; In -0.32 1.07 -1.74; Ga 1.84 -0.99 1.18; Zn -0.14 2.20 1.21; H -0.78 2.48 -0.21; O 0.54 -0.79 2.50; O 2.81 -0.08 -0.06; O -1.98 0.02 -2.46; O 1.14 0.27 -2.94; O 1.48 -2.74 0.60; O -1.10 -2.84 -0.94; Zn 2.55 -0.61 -1.88; Ga 0.71 -2.97 -1.11; O 1.76 2.53 -1.30; O 1.75 2.17 1.88; O -2.65 -0.69 2.14", "imaginary_wavenumber_cm⁻¹": 123}, "end": {"hydrogen_is": "H on metal", "hydrogen": [{"nearest_O_Å": 2.587, "its_metals": "Zn at 1.60 Å (3 O), In at 1.91 Å (5 O)", "Bader_charge_e": -0.43}]}, "end_over_the_start_eV": {"r²SCAN": 0.68, "HSE06": 0.91, "DD-PBE0": 0.98, "HISS": 1.38, "HSE06, relaxed": 0.89}, "barrier_eV": {"r²SCAN": 1.32, "HSE06": 1.53, "DD-PBE0": 1.61, "HISS": 2.05, "HSE06, relaxed": 1.52}, "barrier's_range_across_methods": {"eV": 0.73, "percent_of_their_mean": 46}, "zero-point_change_eV": -0.15, "rates": {"100 °C": {"prefactor_THz": 2300.0, "log10_of_the_rate_per_second": {"r²SCAN": -2.5, "HSE06": -5.3, "DD-PBE0": -6.4, "HISS": -12.4, "HSE06, relaxed": -5.2}, "range_in_decades": 9.9, "H's_rate_over_D's": 1.1}, "250 °C": {"prefactor_THz": 1200.0, "log10_of_the_rate_per_second": {"r²SCAN": 2.4, "HSE06": 0.4, "DD-PBE0": -0.5, "HISS": -4.7, "HSE06, relaxed": 0.4}, "range_in_decades": 7.1, "H's_rate_over_D's": 1.0}, "400 °C": {"prefactor_THz": 920.0, "log10_of_the_rate_per_second": {"r²SCAN": 5.1, "HSE06": 3.5, "DD-PBE0": 2.9, "HISS": -0.4, "HSE06, relaxed": 3.6}, "range_in_decades": 5.5, "H's_rate_over_D's": 1.0}}}, {"hop": "H moves among the metals", "saddles_on_the_way": 2, "H_moves_Å": [1.98], "film's_change": {"furthest_move": "O by 1.76 Å", "move_over_0.5_Å": "10 O, 3 Zn, 2 Ga and 1 In", "bonds_broken": "2 In–O, 1 Ga–O and 7 Zn–O", "bonds_made": "4 In–O, 5 Ga–O and 4 Zn–O"}, "saddle": {"its_unstable_mode_moves_most": "H", "hydrogen": [{"nearest_O_Å": 2.066, "its_metals": "Zn at 1.58 Å (3 O), Zn at 1.76 Å (4 O)", "Bader_charge_e": -0.41}], "atoms_within_3.5_Å_of_the_moving_H_xyz": "H 0.00 0.00 0.00; Zn -1.42 0.66 -0.15; Zn 0.86 0.73 1.35; O 1.85 -0.85 0.36; Ga 1.82 -0.89 -1.48; O -0.37 2.13 -1.44; O -2.21 -0.47 1.30; O -0.04 2.43 1.47; Zn 1.18 -2.65 0.88; O -2.55 0.23 -1.70; O 0.51 -1.56 -2.72; O -0.23 -2.43 2.10; O 2.33 0.68 -2.15", "imaginary_wavenumber_cm⁻¹": 84}, "end": {"hydrogen_is": "H on metal", "hydrogen": [{"nearest_O_Å": 2.295, "its_metals": "Zn at 1.59 Å (3 O), Zn at 1.65 Å (4 O)", "Bader_charge_e": -0.41}]}, "end_over_the_start_eV": {"r²SCAN": 1.31, "HSE06": 1.45, "DD-PBE0": 1.52, "HISS": 1.84, "HSE06, relaxed": 1.44}, "barrier_eV": {"r²SCAN": 1.8, "HSE06": 1.97, "DD-PBE0": 2.03, "HISS": 2.35, "HSE06, relaxed": 1.96}, "barrier's_range_across_methods": {"eV": 0.54, "percent_of_their_mean": 27}, "zero-point_change_eV": -0.13, "rates": {"100 °C": {"prefactor_THz": 18000.0, "log10_of_the_rate_per_second": {"r²SCAN": -8.1, "HSE06": -10.3, "DD-PBE0": -11.1, "HISS": -15.4, "HSE06, relaxed": -10.2}, "range_in_decades": 7.3, "H's_rate_over_D's": 1.2}, "250 °C": {"prefactor_THz": 11000.0, "log10_of_the_rate_per_second": {"r²SCAN": -1.3, "HSE06": -2.9, "DD-PBE0": -3.5, "HISS": -6.5, "HSE06, relaxed": -2.8}, "range_in_decades": 5.2, "H's_rate_over_D's": 1.1}, "400 °C": {"prefactor_THz": 9400.0, "log10_of_the_rate_per_second": {"r²SCAN": 2.5, "HSE06": 1.3, "DD-PBE0": 0.8, "HISS": -1.6, "HSE06, relaxed": 1.3}, "range_in_decades": 4.1, "H's_rate_over_D's": 1.1}}, "notes": ["Its prefactor is unusually large, as the modes are much softer at the saddle. The harmonic rate may be too high, or another of its saddles may limit it."]}]}], "note_on_the_runs": "A run of rough relaxations has up to four, with the time of all and the steps of the longest.", "run_times": ["rough r²SCAN relaxations of a search, in our DFT code, 21 runs (169 atoms): 107 to 482 s each on 8 vCPUs (AMD EPYC).", "rough r²SCAN bands, with their saddles and descents, in our DFT code, 75 runs (169 atoms): 92 to 2,012 s each on 8 vCPUs (AMD EPYC).", "rough r²SCAN relaxations of a search, in our DFT code (169 atoms): 329 s on 4 vCPUs (AMD EPYC).", "r²SCAN saddle search and single point, in our DFT code, 5 runs (169 atoms): 236 to 279 s each on 8 vCPUs (AMD EPYC).", "single points in HSE06, DD-PBE0, HISS, with the search for lower states, in our DFT code, 10 runs (169 atoms): 38 to 68 s each on one H200.", "HSE06 saddle search and single point, in our DFT code, 5 runs (169 atoms): 27 to 35 s each on one H200.", "r²SCAN relaxation and single point, in our DFT code, 5 runs (169 atoms): 201 to 305 s each on 8 vCPUs (AMD EPYC).", "HSE06 relaxation and single point, in our DFT code, 4 runs (169 atoms): 20 to 22 s each on one H200.", "the whole cell's rough r²SCAN force constants, by finite differences, in our DFT code, 7 runs (169 atoms): 169 to 196 s each on one H200.", "HSE06 relaxation and single point, in our DFT code (169 atoms): 25 s on one H100.", "single points in r²SCAN, HSE06, DD-PBE0, HISS, with the search for lower states, in our DFT code, 2 runs (169 atoms): 42 s each on one H100."]}